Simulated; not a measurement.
{"formula": "CaMg5(CO3)(PO4)3(OH)", "space_group": "P-1", "property": "Bader charges", "method": {"name": "r²SCAN+rVV10, with Bader's analysis of the density", "program": "our DFT code", "known_error": "In our tests on over 100 crystals, our DFT code's and VASP's mean charges of an element differed by 0.01 e in the median, and by about 0.3 e at most, in perchlorates, where our DFT code's match a calculation with all the electrons."}, "notes": ["Sites are numbered by element in the order of the structure's list, and are given only where an element's atoms differ by 0.05 e or more.", "A Bader charge is not an oxidation state: in a salt it's usually smaller, and in an alloy it also counts how the atoms share the space.", "Our own script averages the atoms' charges, and gives any maximum of the density on a bond between two like atoms of a non-metal or metalloid to those atoms.", "The remaining notes are on the crystal's structure and ground state.", "The gap in r²SCAN+rVV10 is typically 20 to 30% too narrow, by our tests."], "structure": {"cell": {"a": 6.265, "b": 8.637, "c": 10.783, "alpha": 95.47, "beta": 100.9, "gamma": 93.25}, "sites": [["Ca", "2i", 0.1243, 0.3182, 0.0641], ["Mg", "2i", 0.0923, 0.8177, 0.6682], ["Mg", "2i", 0.3097, 0.0363, 0.8997], ["Mg", "2i", 0.3299, 0.8616, 0.4525], ["Mg", "2i", 0.3455, 0.5325, 0.6169], ["Mg", "2i", 0.4102, 0.6484, 0.1825], ["H", "2i", 0.5203, 0.8041, 0.6643], ["C", "2i", 0.1443, 0.4856, 0.3376], ["P", "2i", 0.2023, 0.9706, 0.1714], ["P", "2i", 0.2117, 0.159, 0.6086], ["P", "2i", 0.3701, 0.6691, 0.9258], ["O", "2i", 0.0084, 0.1091, 0.9125], ["O", "2i", 0.0163, 0.819, 0.4663], ["O", "2i", 0.0289, 0.5797, 0.6367], ["O", "2i", 0.146, 0.5257, 0.2268], ["O", "2i", 0.1635, 0.1277, 0.2415], ["O", "2i", 0.2025, 0.0476, 0.7105], ["O", "2i", 0.2193, 0.5743, 0.9942], ["O", "2i", 0.2353, 0.7942, 0.8637], ["O", "2i", 0.3012, 0.8531, 0.2623], ["O", "2i", 0.3213, 0.507, 0.4221], ["O", "2i", 0.3285, 0.317, 0.6715], ["O", "2i", 0.3435, 0.0892, 0.5139], ["O", "2i", 0.3698, 0.0087, 0.0889], ["O", "2i", 0.3789, 0.7626, 0.6161], ["O", "2i", 0.4396, 0.2655, 0.9623], ["O", "2i", 0.4725, 0.5746, 0.8274]], "relaxed_in": "r²SCAN+rVV10", "starting_structure": "a measured one from the Crystallography Open Database"}, "values": {"mean_charges_e": {"Ca": 1.66, "Mg": 1.77, "H": 0.6, "C": 2.4, "P": 3.88, "O": -1.57}, "charges_of_unlike_sites_e": {"O1": -1.61, "O2": -1.64, "O3": -1.41, "O4": -1.36, "O5": -1.6, "O6": -1.64, "O7": -1.6, "O8": -1.63, "O9": -1.64, "O10": -1.4, "O11": -1.65, "O12": -1.64, "O13": -1.64, "O14": -1.47, "O15": -1.63, "O16": -1.63}, "mean_basin_volumes_Å3": {"Ca": 11.9, "Mg": 4.7, "H": 2.1, "C": 3.0, "P": 2.7, "O": 14.7}}, "ground_state": {"method": "r²SCAN+rVV10", "program": "our DFT code", "energy_above_hull_meV_per_atom": 0, "magnetic_order": "none"}, "run_times": {"this_property": ["Our DFT code, r²SCAN+rVV10 single point with Bader charges (54 atoms, 72 k-points): 55 s on 16 vCPUs (AMD EPYC)."]}}